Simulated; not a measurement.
{"formula": "Ba2FeInO5", "space_group": "Cmc2_1", "property": "magnetic ground state among collinear orders", "method": {"name": "r²SCAN+U (U = 2.5 eV on Fe)", "program": "dft", "known_error": "On oxides and halides with a U in our tests, it told rightly whether a magnet has a net moment or is an antiferromagnet in 158 of 184, missed measured ordered moments by 0.3 μB on average, and gave an order to 10 of 11 that really have none. Its competing phases and elements may have used any of our builds. Put on one zero, their energies agreed within 0.13 meV per atom in nine of ten, but about one magnetic run in fifty ended in another state."}, "notes": ["The moments are spins alone, and a site's is that within a sphere whose radius is about 0.4 of its atom's shortest bond.", "A label such as O3 counts that element's sites, in the structure's order.", "In our tests on oxides, the gap in r²SCAN with a U missed measured ones by 0.5 eV on average, and was about as often too wide as too narrow."], "caution": "Some of these results are doubtful; see the notes after them.", "structure": {"cell": {"a": 3.465, "b": 15.149, "c": 10.933}, "sites": [["Ba", "4a", 0, 0.1122, 0], ["Ba", "4a", 0, 0.1321, 0.3658], ["Fe", "4a", 0, 0.4435, 0.2332], ["In", "4a", 0, 0.212, 0.6562], ["O", "4a", 0, 0.0532, 0.6568], ["O", "4a", 0, 0.2914, 0.0313], ["O", "4a", 0, 0.3209, 0.2872], ["O", "4a", 0, 0.349, 0.678], ["O", "4a", 0, 0.4981, 0.3827]], "relaxed_in": "r²SCAN+U (U = 2.5 eV on Fe)", "starting_structure": "a calculated one from the Alexandria database"}, "values": {"magnetic_order": "antiferromagnetic", "kind_of_order_is_decided_in_this_method": true, "net_moment_μB_per_formula_unit": 0.0, "site_moments_μB": {"Fe": [3.67, -3.67], "O3": [0.16, -0.16], "O5": [0.23, -0.23]}, "list_of_orders": [{"order": "the ground state's order (spins opposed in all of the Fe–Fe pairs at 3.48 Å and none at 5.74 Å)", "energy_meV_per_magnetic_atom": -76}, {"order": "spins opposed in all of the Fe–Fe pairs at 3.48 Å and half at 5.74 Å", "energy_meV_per_magnetic_atom": -75}, {"order": "spins opposed in all of the Fe–Fe pairs at 3.48 Å and all at 5.74 Å", "energy_meV_per_magnetic_atom": -74}, {"order": "spins opposed in half of the Fe–Fe pairs at 3.48 Å and none at 5.74 Å", "energy_meV_per_magnetic_atom": -39}, {"order": "parallel spins", "energy_meV_per_magnetic_atom": 0}]}, "ground_state": {"method": "r²SCAN+U", "program": "dft", "energy_above_hull_meV_per_atom": 89}, "notes_on_the_results": {"notes": ["By their coarse meshes of k-points, the list's energies can be several meV off.", "The crystal lies 89 meV per atom above another structure of this formula, one built by analogy with a form of Ba₂InGaO₅, in space group Ima2.", "Spins are opposed in all of the Fe–Fe pairs at 3.46 Å. The spins form alternating (110) layers, 3.4 Å apart.", "This is the lowest state found from 12 collinear starts. The list's distances and energies, per Fe, are from rougher runs with fewer k-points, on the structure relaxed from parallel spins. With the two compared states relaxed and with the full k-points, this state lies 82 meV per Fe below parallel spins. The list leaves out further states, from −39 up."]}}